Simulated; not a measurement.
{"formula": "C26H28O2S4", "space_group": "P-1", "property": "refractive index and optical absorption", "method": {"name": "r²SCAN+rVV10 by independent particles, moved to HSE06's gap, without excitons, local fields, phonons or spin–orbit coupling", "program": "dft", "known_error": "In our tests on three crystals of molecules or rare-gas atoms the refractive index was 6 to 9% too high, partly because their relaxed cells are denser than the measured ones."}, "notes": ["Local fields, which are strong in a molecule or a molecular ion, would lower the index most along its bonds, and can halve the birefringence, though they hardly changed a carbonate's.", "The onsets rest on HSE06's gap, which is too narrow in such crystals, and leave out excitons, which lower a real edge and so take back much of that error, or reverse it. In our two tests, that gap lay 0.3 and 0.4 eV above the measured edge of absorption.", "Coordinates of k are in the reciprocal axes of the conventional cell."], "caution": "The crystal's structure or ground state is in some doubt; see the notes after the results.", "values": {"refractive_index_at_long_wavelengths": 2.41, "electronic_permittivity": 6.45, "refractive_index_at_589_nm": 1.61, "refractive_index_at_589_nm_by_polarisation": {"at 21° from b": 0.97, "at 26° from c": 1.61, "at 39° from a": 2.24}, "birefringence_at_long_wavelengths": 1.859, "birefringence_at_589_nm": 1.272, "abbe_number": null, "onset_of_direct_absorption_at_1_per_μm_eV": 0.91, "onset_above_band_gap_eV": 0.0, "onset_of_direct_absorption_at_10_per_μm_eV": 1.06, "direct_absorption_at_589_nm_per_μm": 0, "efficiency_of_an_ideal_solar_cell_0.5_μm_thick_by_direct_absorption_percent": 24.2}, "structure": {"cell": {"a": 5.631, "b": 8.972, "c": 11.439, "alpha": 79.24, "beta": 80.31, "gamma": 86.6}, "sites": [["C", "2i", 0.028, 0.2135, 0.3748], ["C", "2i", 0.163, 0.7006, 0.5499], ["C", "2i", 0.2148, 0.1239, 0.04], ["C", "2i", 0.2212, 0.3086, 0.296], ["C", "2i", 0.2507, 0.1708, 0.6708], ["C", "2i", 0.3495, 0.8055, 0.4684], ["C", "2i", 0.4125, 0.8018, 0.0869], ["C", "2i", 0.4183, 0.6177, 0.8276], ["C", "2i", 0.4298, 0.2785, 0.5872], ["C", "2i", 0.4475, 0.2629, 0.2453], ["C", "2i", 0.4584, 0.5216, 0.1649], ["C", "2i", 0.4598, 0.0755, 0.9871], ["C", "2i", 0.4611, 0.3352, 0.9008], ["H", "2i", 0.0599, 0.8438, 0.6828], ["H", "2i", 0.0772, 0.6381, 0.4954], ["H", "2i", 0.1139, 0.1229, 0.4333], ["H", "2i", 0.0892, 0.2306, 0.7075], ["H", "2i", 0.193, 0.0874, 0.6237], ["H", "2i", 0.2548, 0.6158, 0.6104], ["H", "2i", 0.2281, 0.814, 0.1301], ["H", "2i", 0.2367, 0.631, 0.8743], ["H", "2i", 0.2658, 0.8764, 0.3962], ["H", "2i", 0.3292, 0.1084, 0.7473], ["H", "2i", 0.3442, 0.3459, 0.5144], ["H", "2i", 0.4082, 0.8835, 0.5206], ["H", "2i", 0.4875, 0.8541, 0.7392], ["H", "2i", 0.4866, 0.3601, 0.6365], ["O", "2i", 0.0631, 0.0513, 0.1125], ["S", "2i", 0.1738, 0.5003, 0.2515], ["S", "2i", 0.166, 0.3213, 0.9793]], "relaxed_in": "r²SCAN+rVV10", "starting_structure": "a measured one from the Crystallography Open Database"}, "ground_state": {"method": "r²SCAN+rVV10", "program": "dft", "energy_above_hull_meV_per_atom": 137, "magnetic_order": "none"}, "notes_on_the_results": {"notes": ["Every transition is moved up by 0.35 eV, which makes the least direct gap 0.91 eV, as in HSE06. That is also its band gap.", "The transition across r²SCAN+rVV10's least direct gap, at the zone-boundary point k = (0.5, 0.5, 0.5), is weak: its Kane energy 2|p|²/m is 0.71 eV, as a mean over polarisations. The first transition at that point whose mean Kane energy is 1 eV or more lies 1.70 eV higher.", "Some polarisation reaches 1 per μm at 0.91 eV, and each has done so by 2.59 eV. But they don't all reach it at once until 2.82 eV.", "Up to 8 eV, the mean ε₂, smoothed by 0.1 eV, has peaks of 9.2 at 1.1 eV, 3.1 at 2.9 eV, 1.5 at 4.8 eV and 2.1 at 5.6 eV.", "The mean index rises by 0.9551 from 656 to 486 nm, for an Abbe number of 0.6, which doesn't count, since the crystal absorbs at or near those wavelengths.", "The mean indices, the absorption, its onsets and the efficiency are from n and k averaged over the three principal polarisations, whose permittivities are the eigenvalues of the complex tensor. The electronic permittivity is the mean of those eigenvalues in the static limit, and so needn't be the mean index squared.", "Sunlight (AM1.5G) offers 52.1 mA/cm² above the band gap of 0.91 eV, of which a film 500 nm thick on a mirror, with no reflection at its front, absorbs 42.8. With only the radiative loss of a perfect absorber with that gap, a film's efficiency would be 24.2%.", "At photon energies where a polarisation has a negative ε₁ and an ε₂ under 0.05, it reflects light and hardly absorbs it, so its k counts as zero in the absorption, the onsets and the efficiency. That holds for a uniform film, and for these smeared lines, which have no far tails. Lines with tails could absorb much of that light, and so could a film of very fine grains, unless all three ε₁ are negative. Counting that k would raise the efficiency from 24.2 to 26.8%.", "The remaining notes are on the crystal's structure and ground state.", "Its volume ends 5% smaller than in the measured structure from which it began. The calculation leaves out thermal and zero-point expansion.", "In our tests on crystals of molecules, so narrow a gap in r²SCAN+rVV10 was typically 25 to 40% narrower than HSE06's, which may itself be too narrow."]}, "run_times": {"this_property": ["HSE06 single point with band energies (60 atoms, 20 k-points, bands at 6 k-points): 56 s on 32 vCPUs (Intel Xeon).", "r²SCAN+rVV10 single point with independent-particle optics (60 atoms, 72 k-points, 36-point k-mesh for the optics, 224 bands, k·p interpolation between the k-points): 1.9 min on 16 vCPUs (Intel Xeon).", "r²SCAN+rVV10 single point with independent-particle optics (60 atoms, 72 k-points, 1 k-point for the optics, 71 empty bands): 69 s on 16 vCPUs (Intel Xeon).", "Together these used 79 vCPU-minutes."]}}